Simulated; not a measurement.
{"formula": "Fe2TiO5", "space_group": "Cmcm", "property": "refractive index and optical absorption", "method": {"name": "r²SCAN+U by independent particles, moved to HSE06's gap, without excitons, local fields, phonons or spin–orbit coupling", "program": "dft", "known_error": "We have no test on magnets, and in our tests on 54 other crystals with direct gaps over 1.2 eV, it missed the refractive index measured below the gap by 3% on average."}, "notes": ["In a magnet one shift for all transitions is crude, and those within an ion's own shell, which colour many such crystals, are missing. Its magnetic order, with its orbitals, has less symmetry than the given structure, and so adds to any difference between polarisations. Domains, or warmth, would average that part out.", "The onsets share the error of HSE06's gap. In our tests on 44 magnetic insulators of 3d metals, HSE06 missed the measured gap, mostly an edge of absorption, by 0.7 eV on average, and was usually too wide.", "The remaining notes are on the crystal's structure and ground state.", "A real form can lie above another if it is made at high pressure or temperature. DFT can also misrank two forms, as r²SCAN puts rutile above anatase, and hcp Co above bcc.", "In our tests on oxides, the gap in r²SCAN with a U missed measured ones by 0.5 eV on average, and was about as often too wide as too narrow.", "r²SCAN+U can choose the wrong magnetic order, or give one to a crystal that really has none."], "caution": "Some of these results are doubtful; see the notes after them.", "values": {"refractive_index_at_long_wavelengths": 2.22, "electronic_permittivity": 4.92, "refractive_index_at_589_nm": 2.32, "birefringence_at_long_wavelengths": 0.013, "birefringence_at_589_nm": 0.007, "abbe_number": 15, "onset_of_direct_absorption_at_1_per_μm_eV": 3.66, "onset_above_band_gap_eV": 0.1, "onset_of_direct_absorption_at_10_per_μm_eV": 3.89, "direct_absorption_at_589_nm_per_μm": 0, "efficiency_of_an_ideal_solar_cell_0.5_μm_thick_by_direct_absorption_percent": 0.7}, "measured": ["Measured: refractive index 2.39 (pseudobrookite, at 589 nm)."], "structure": {"cell": {"a": 3.734, "b": 9.875, "c": 9.945}, "sites": [["Fe", "8f", 0, 0.14, 0.0623], ["Ti", "4c", 0, 0.8191, 0.25], ["O", "4c", 0, 0.2527, 0.25], ["O", "8f", 0, 0.0474, 0.6188], ["O", "8f", 0, 0.3064, 0.5783]], "relaxed_in": "r²SCAN+U (U = 2.5 eV on Fe and 1.4 eV on Ti)", "starting_structure": "a calculated one from the Materials Project"}, "ground_state": {"method": "r²SCAN+U", "program": "dft", "energy_above_hull_meV_per_atom": 28, "magnetic_order": "antiferromagnetic"}, "notes_on_the_results": {"notes": ["Every transition is moved up by 0.97 eV, which makes the least direct gap 3.56 eV, as in HSE06. That is also its band gap.", "The transition across r²SCAN+U's least direct gap is forbidden or nearly so: its Kane energy 2|p|²/m is under 0.01 eV. The first transition at that point whose mean Kane energy is 1 eV or more lies 1.87 eV higher.", "Some polarisation reaches 1 per μm at 3.65 eV, and at 3.78 eV all of them do, a spread of 0.13 eV. By axis, it is first reached at 3.66 eV along a, 3.65 eV along b and 3.78 eV along c.", "Up to 11 eV, the mean ε₂, smoothed, has peaks of 4.3 at 4.3 eV, 7.0 at 5.3 eV and 5.5 at 7.3 eV.", "The order of its spins splits polarisations that the given structure makes alike, so the spread of the onsets is unsure, and the birefringence may owe something to that order.", "The remaining notes are on the crystal's structure and ground state.", "Another structure of this formula, one from the Materials Project in space group Cmc2_1, lies 9 meV per atom below the crystal."]}, "run_times": {"this_property": ["HSE06 single point with band energies (32 atoms, 24 k-points, bands at 1 k-point, spin-polarised): 93 s on 16 vCPUs (AMD EPYC).", "r²SCAN+U single point with independent-particle optics, 2 runs (32 atoms, 120 k-points, spin-polarised): 59 s (1 k-point for the optics, 107 empty bands) and 46 min (145 empty bands) on 16 vCPUs (AMD EPYC).", "Together these used 13 vCPU-hours."]}}